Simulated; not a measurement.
{"formula": "LaNb3O9", "space_group": "C2/m", "property": "Bader charges", "method": {"name": "r²SCAN, with Bader's analysis of the density", "program": "our DFT code", "known_error": "In our tests on over 100 crystals, our DFT code's and VASP's mean charges of an element differed by 0.01 e in the median, and by about 0.3 e at most, in perchlorates, where our DFT code's match a calculation with all the electrons."}, "notes": ["Sites are numbered by element in the order of the structure's list, and are given only where an element's atoms differ by 0.05 e or more.", "A Bader charge is not an oxidation state: in a salt it's usually smaller, and in an alloy it also counts how the atoms share the space.", "Our own script averages the atoms' charges, and gives any maximum of the density on a bond between two like atoms of a non-metal or metalloid to those atoms.", "The remaining notes are on the crystal's structure and ground state.", "The gap in r²SCAN is typically 20 to 30% too narrow, by our tests."], "caution": "The crystal's structure or ground state is in some doubt; see the notes after the results.", "structure": {"cell": {"a": 16.696, "b": 5.537, "c": 9.747, "beta": 125.32}, "sites": [["La", "4i", 0.1696, 0, 0.0002], ["Nb", "4i", 0.0885, 0, 0.2489], ["Nb", "4i", 0.2413, 0, 0.7294], ["Nb", "4i", 0.4287, 0, 0.2601], ["O", "2a", 0, 0, 0], ["O", "2d", 0, 0.5, 0.5], ["O", "4i", 0.166, 0, 0.4947], ["O", "4i", 0.324, 0, 0.0041], ["O", "8j", 0.0093, 0.2386, 0.7678], ["O", "8j", 0.1641, 0.2432, 0.2298], ["O", "8j", 0.1734, 0.2488, 0.7681]], "relaxed_in": "r²SCAN", "starting_structure": "a calculated one from the Materials Project"}, "values": {"mean_charges_e": {"La": 2.2, "Nb": 2.92, "O": -1.22}, "charges_of_unlike_sites_e": {"O1": -1.22, "O2": -1.16, "O3": -1.15, "O4": -1.31, "O5": -1.2, "O6": -1.2, "O7": -1.26}, "mean_basin_volumes_Å3": {"La": 17.0, "Nb": 9.1, "O": 14.8}}, "ground_state": {"method": "r²SCAN", "program": "our DFT code", "energy_above_hull_meV_per_atom": 26, "magnetic_order": "none"}, "notes_on_the_results": {"notes": ["The basins leave out 3% of the cell, where the density is under 0.001 electrons per bohr³.", "The remaining notes are on the crystal's structure and ground state.", "The crystal lies 26 meV per atom above another structure of this formula, one from Alexandria in space group P2_1/m."]}, "run_times": {"this_property": ["Our DFT code, r²SCAN single point with Bader charges (26 atoms, 120 k-points): 19 s on 16 vCPUs (Intel Xeon)."]}}